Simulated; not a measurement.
{"formula": "Y2MnCrO6", "space_group": "P2_1/c", "property": "lattice thermal conductivity", "of": {"temperature_K": 300}, "method": {"name": "the phonons' Boltzmann equation with three-phonon, four-phonon and isotope scattering but none by spins, and wave-like tunnelling between branches, on forces from r²SCAN+U", "program": "The DFT code, phono3py 4.13 and FourPhonon 1.3, with our own scripts for the force constants", "known_error": "In our test of r²SCAN near 300 K on 44 crystals that are bonded in three dimensions, it lay typically 13% above single crystals' measured values and 50% above polycrystals', and one in ten was off by a factor of 2. None of those was a metal or a magnet, or held hydrogen."}, "notes": ["The crystal is taken as perfectly ordered, and any mixing of its elements on one kind of site, as in a solid solution, would usually lower the conductivity, and greatly if their masses differ widely.", "The conductivity is a mean over directions, for the perfect lattice as it is at 0 K, whether or not that survives to this temperature.", "The force constants were fitted to the forces in 36 randomly displaced supercells, with Born charges found by perturbation theory with PBEsol+U, on the crystal as relaxed in that, with a U of 2.8 eV on Cr and 3.9 eV on Mn.", "The strongest bonds set the cubic forces' share, which says little of a loosely held atom.", "The carriers' medians are weighted by the heat that each mode carries, and that of the free path needn't be the product of the other two. These medians follow whichever modes still carry the heat, so more scattering can raise them.", "Branches are counted from the lowest at each wavevector.", "The phonons' mesh has 315 wavevectors, and a listed mode's share of the heat is that of all its equivalent wavevectors together. The modes nearest Γ also stand for the longer waves that the mesh misses, so their shares, and those of the lowest frequencies, depend on the mesh.", "Tunnelling between branches is in the conductivity, and is left out of the shares of the heat and of the medians.", "An element's sites are numbered in the order in which the structure lists them.", "The heat capacity and the diffusivity too are the vibrations' alone.", "Wavevectors q are in the reciprocal axes of the conventional cell.", "The remaining notes are on the crystal's structure and ground state.", "In our tests on oxides, the gap in r²SCAN with a U missed measured ones by 0.5 eV on average, and was about as often too wide as too narrow.", "r²SCAN+U can choose the wrong magnetic order, or give one to a crystal that really has none."], "values": {"conductivity_W_per_m_K": 7.5, "conductivity_by_axis_W_per_m_K": {"a": 7.2, "b": 7.8, "c": 7.5}, "isotopically_pure_conductivity_W_per_m_K": 7.5, "conductivity_in_100_nm_grains_W_per_m_K": 4.9, "conductivity_by_axis_within_one_100_nm_grain_W_per_m_K": {"a": 4.9, "b": 5.0, "c": 4.8}, "frequency_below_which_heat_is_carried_in_100_nm_grains_cm-1": {"50%": 92, "90%": 303}, "percent_of_heat_by_the_lowest_three_branches_in_100_nm_grains": 63, "lattice_thermal_diffusivity_mm2_per_s": 2.6, "isochoric_heat_capacity_MJ_per_m3_K": 2.88, "heat_carriers": {"median_free_path_nm": 44, "median_speed_km_per_s": 3.6, "median_lifetime_ps": 12, "percent_of_heat_capacity_that_carries_half_the_heat": 0.56}, "frequency_below_which_heat_is_carried_cm-1": {"50%": 78, "90%": 234}, "percent_of_heat_by_frequency_cm-1": {"0 to 50": 22, "50 to 100": 47, "100 to 150": 13, "150 to 200": 5, "200 to 250": 4, "250 to 300": 3, "300 to 350": 2, "over 350": 5}, "percent_of_heat_by_branch": {"1": 23, "2": 25, "3": 28, "4": 2, "5": 2, "6": 1, "7 to 60": 19}, "modes_that_carry_the_most_heat": [{"branch": 3, "at": "q = (0, 1/9, 0)", "equivalent_wavevectors": 2, "frequency_cm-1": 51, "speed_km_per_s": 7.1, "lifetime_ps": 45, "percent_of_heat": 5.7}, {"branch": 3, "at": "q = (0, 0, 1/7)", "equivalent_wavevectors": 2, "frequency_cm-1": 60, "speed_km_per_s": 6.8, "lifetime_ps": 28, "percent_of_heat": 4.2}, {"branch": 3, "at": "q = (0, 1/9, 1/7)", "equivalent_wavevectors": 4, "frequency_cm-1": 80, "speed_km_per_s": 6.8, "lifetime_ps": 12, "percent_of_heat": 3.0}, {"branch": 3, "at": "q = (1/5, 1/9, 0)", "equivalent_wavevectors": 4, "frequency_cm-1": 81, "speed_km_per_s": 6.6, "lifetime_ps": 12, "percent_of_heat": 2.9}, {"branch": 1, "at": "q = (0, 1/9, 1/7)", "equivalent_wavevectors": 4, "frequency_cm-1": 41, "speed_km_per_s": 3.6, "lifetime_ps": 43, "percent_of_heat": 2.9}, {"branch": 3, "at": "q = (1/5, 0, 0)", "equivalent_wavevectors": 2, "frequency_cm-1": 63, "speed_km_per_s": 6.7, "lifetime_ps": 17, "percent_of_heat": 2.8}, {"branch": 2, "at": "q = (0, 0, 1/7)", "equivalent_wavevectors": 2, "frequency_cm-1": 38, "speed_km_per_s": 4.4, "lifetime_ps": 38, "percent_of_heat": 2.4}, {"branch": 2, "at": "q = (0, 1/9, 1/7)", "equivalent_wavevectors": 4, "frequency_cm-1": 47, "speed_km_per_s": 4.1, "lifetime_ps": 24, "percent_of_heat": 2.2}], "heat_capacity_weighted_anharmonic_linewidth_percent_of_frequency": 1.5, "cubic_forces_at_classical_thermal_displacements_percent_of_harmonic": 13, "four_phonon_percent_of_heat_carrying_phonons_scattering": 5, "tunnelling_percent_of_conductivity": 6}, "structure": {"cell": {"a": 7.511, "b": 5.257, "c": 5.641, "beta": 90.42}, "sites": [["Y", "4e", 0.2503, 0.0184, 0.4263], ["Mn", "2a", 0, 0, 0], ["Cr", "2b", 0.5, 0, 0], ["O", "4e", 0.0549, 0.203, 0.6792], ["O", "4e", 0.2506, 0.6108, 0.5373], ["O", "4e", 0.4448, 0.193, 0.698]], "relaxed_in": "r²SCAN+U (U = 1.7 eV on Mn and 1 eV on Cr)", "starting_structure": "a calculated one from the Materials Project"}, "ground_state": {"method": "r²SCAN+U", "program": "dft", "energy_above_hull_meV_per_atom": 9, "magnetic_order": "antiferromagnetic"}, "notes_on_the_results": {"notes": ["The forces are those of the antiferromagnetic state that was calculated, at 0 K. Its spins or orbitals then have less symmetry than the crystal, so the fit averages the force constants over their domains, and misses the harmonic forces by 0.6%. Heat that the spins carry is left out, and so is their scattering of phonons. That scattering would lower the lattice's part, above all where the spins are disordered. In our test at 300 K, MnF₂, MnO and MnTe, and NiO and Fe₂O₃ with a U, came out at 0.7 to 1.4 times their measured conductivities, but Cr₂O₃ at 3.4 times.", "The conductivity would be 5% higher without four-phonon scattering, and unchanged in the relaxation-time approximation.", "Our own correction for the longest sound waves, which phono3py's mesh samples poorly, gives 17% of the conductivity.", "The grains' walls are taken to scatter every phonon. The conductivity in grains includes 0.48 W/(m K) of tunnelling, which was calculated again with the walls' scattering added to the modes' widths. The values by axis within one grain include tunnelling.", "Tunnelling isn't calculated again for the mean values without four-phonon scattering and with one isotope of each element, but is held at 0.47 W/(m K).", "By the fitted force constants, the lowest optical mode at Γ is 108 cm⁻¹, with 72% of its kinetic energy on Y and 14% on O; and the lowest mode of the waves that double the cell, at q = (1/2, 0, 0), is 82 cm⁻¹, moving the atoms mostly along b, with 54% of its kinetic energy on Y, 23% on O (15% on O3) and 23% on Cr. A mode can be low because its atoms are heavy, so these shares needn't show which atom is held most loosely.", "A separate calculation of its harmonic spectrum, by frozen waves, found no imaginary mode at its own wavevectors."]}, "run_times": {"this_property": ["Drawing of randomly displaced supercells: 3 s on 4 vCPUs (Intel Xeon).", "r²SCAN+U single point, 40 runs (spin-polarised): from 54 s (120 atoms, 4 k-points) to 6.3 min (200 atoms, 8 k-points) on 16 vCPUs (AMD EPYC), summing to 1.9 h.", "PBEsol+U single point, 3 runs (40 atoms, spin-polarised): from 21 s (24 k-points) to 74 s (100 k-points) on 16 vCPUs, summing to 2.0 min.", "PBEsol+U search for the lowest filling of the orbitals (40 atoms, 9 k-points, spin-polarised, light settings): 47 s on 4 vCPUs (AMD EPYC).", "PBEsol+U relaxation (40 atoms, 24 k-points, spin-polarised, 7 steps): 54 s on 16 vCPUs (AMD EPYC).", "PBEsol+U single point with band energies, 2 runs (40 atoms, 100 k-points, spin-polarised): 90 s (bands at 34 k-points) and 2.1 min (bands at 57 k-points) on 16 vCPUs (AMD EPYC).", "PBEsol+U DFPT permittivity and Born charges with their ground state (40 atoms, 60 k-points, 320-point k-mesh for the field's response in a reduced basis, spin-polarised): 16 min on 32 vCPUs (Intel Xeon).", "phono3py and FourPhonon, phonon Boltzmann transport with three-phonon scattering and randomly sampled four-phonon processes, after a fit of force constants to given forces (20 atoms, 315 three-phonon q-points): 4.0 min on 16 vCPUs (Intel Xeon).", "Together these used 42 vCPU-hours."]}}